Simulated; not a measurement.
{"formula": "K2Mn(SO4)2·2H2O", "space_group": "P-1", "property": "magnetic order and moments", "units": {"net spin moment": "μB per formula unit", "spin moment of Mn": "μB"}, "notes": ["An atom's calculated moment is the spin within a sphere whose radius is about 0.4 of its shortest bond. That isn't what is measured: in an ionic crystal it leaves out part of the ion's spin, a tenth in one test. So no difference from a measured moment is worked out.", "The measured volume is a single paper's, mostly at room temperature, and other papers' can differ from it by 1 or 2%.", "A ground state's magnetic order is among collinear orders.", "A ground state's net spin moment is of the spins alone.", "A ground state's spin moment of Mn is of the spin within an atomic sphere.", "A hybrid's magnetic order is among a few collinear orders from r²SCAN's search.", "The starting structure is a measured one from the Crystallography Open Database, with 38 atoms in the primitive cell.", "The ground states with a U are in r²SCAN+U (U = 1.7 eV on Mn) and PBE+U (U = 3.9 eV on Mn).", "Each ground state has the lowest of a few collinear magnetic orders, which needn't be the real crystal's.", "A method without structure_from relaxed the crystal itself. Its time sums all of its runs on this crystal, with any search of magnetic orders. A method with structure_from starts from that ground state, whose runs its time leaves out, and so does one with relaxed_again_from, which then relaxes the crystal by its own method. Runs on elements and free atoms, which many crystals share, are mostly left out too. Machines differ, so like runs' times can differ severalfold. K-points are counted before symmetry."], "caution": "Some of these results are doubtful; see the notes after them.", "calculated": {"the local density approximation": [{"method": "LDA", "program": "our DFT code", "qualified_as": {"net spin moment": "in its own antiferromagnetic order"}, "values": {"magnetic order": "antiferromagnetic", "net spin moment": 0.0, "spin moment of Mn": 4.04}, "volume_above_measured_percent": -8.0, "vCPU_hours": 3.7, "longest_run": "Our DFT code, LDA single point with band energies (76 atoms, 60 k-points, bands at 83 k-points, spin-polarised): 3.9 min on 16 vCPUs (Intel Xeon)"}], "GGAs": [{"method": "AM05", "program": "VASP 6.6.1", "qualified_as": {"net spin moment": "in its own antiferromagnetic order"}, "values": {"magnetic order": "antiferromagnetic", "net spin moment": 0.0, "spin moment of Mn": 4.16}, "volume_above_measured_percent": 2.9}, {"method": "BLYP", "program": "our DFT code", "qualified_as": {"net spin moment": "in its own antiferromagnetic order"}, "caution": "Some of these results are doubtful; see the notes after them.", "values": {"magnetic order": "antiferromagnetic", "net spin moment": 0.0, "spin moment of Mn": 4.22}, "volume_above_measured_percent": 9.1, "vCPU_hours": 3.4, "longest_run": "Our DFT code, BLYP single point (38 atoms, 90 k-points, spin-polarised): 1.8 min on 16 vCPUs (AMD EPYC)"}, {"method": "PBE", "program": "VASP 6.6.1", "qualified_as": {"net spin moment": "in its own antiferromagnetic order"}, "values": {"magnetic order": "antiferromagnetic", "net spin moment": 0.0, "spin moment of Mn": 4.21}, "volume_above_measured_percent": 5.4}, {"method": "PBE", "program": "our DFT code", "qualified_as": {"net spin moment": "in its own antiferromagnetic order"}, "values": {"magnetic order": "antiferromagnetic", "net spin moment": 0.0, "spin moment of Mn": 4.2}, "volume_above_measured_percent": 5.4, "vCPU_hours": 2.9, "longest_run": "Our DFT code, PBE single point with band energies (38 atoms, 90 k-points, bands at 118 k-points, spin-polarised): 3.5 min on 16 vCPUs (AMD EPYC)"}, {"method": "PBEsol", "program": "our DFT code", "qualified_as": {"net spin moment": "in its own antiferromagnetic order"}, "values": {"magnetic order": "antiferromagnetic", "net spin moment": 0.0, "spin moment of Mn": 4.13}, "volume_above_measured_percent": -0.9, "vCPU_hours": 2.9, "longest_run": "Our DFT code, PBEsol single point with band energies (38 atoms, 90 k-points, bands at 115 k-points, spin-polarised): 89 s on 16 vCPUs (AMD EPYC)"}, {"method": "PBEsol", "program": "VASP 6.6.1", "qualified_as": {"net spin moment": "in its own antiferromagnetic order"}, "values": {"magnetic order": "antiferromagnetic", "net spin moment": 0.0, "spin moment of Mn": 4.13}, "volume_above_measured_percent": -0.8}, {"method": "revPBE", "program": "our DFT code", "qualified_as": {"net spin moment": "in its own antiferromagnetic order"}, "caution": "Some of these results are doubtful; see the notes after them.", "values": {"magnetic order": "antiferromagnetic", "net spin moment": 0.0, "spin moment of Mn": 4.21}, "volume_above_measured_percent": 20.2, "vCPU_hours": 4.9, "longest_run": "Our DFT code, revPBE single point with band energies (38 atoms, 80 k-points, bands at 81 k-points, spin-polarised): 3.4 min on 16 vCPUs (Intel Xeon)", "notes_on_the_results": {"notes": ["Its relaxation moved far from the starting structure, so its bonding may differ from the real crystal's."]}}, {"method": "RPBE", "program": "our DFT code", "qualified_as": {"net spin moment": "in its own antiferromagnetic order"}, "caution": "Some of these results are doubtful; see the notes after them.", "values": {"magnetic order": "antiferromagnetic", "net spin moment": 0.0, "spin moment of Mn": 4.22}, "volume_above_measured_percent": 21.3, "vCPU_hours": 4.2, "longest_run": "Our DFT code, RPBE relaxation (38 atoms, 24 k-points, spin-polarised, 15 steps): 2.3 min on 16 vCPUs (Intel Xeon)", "notes_on_the_results": {"notes": ["Its relaxation moved far from the starting structure, so its bonding may differ from the real crystal's."]}}], "GGAs with dispersion forces": [{"method": "BEEF-vdW", "program": "VASP 6.6.1", "qualified_as": {"net spin moment": "in its own antiferromagnetic order"}, "values": {"magnetic order": "antiferromagnetic", "net spin moment": 0.0, "spin moment of Mn": 4.27}, "volume_above_measured_percent": 7.6}, {"method": "optB86b-vdW", "program": "VASP 6.6.1", "qualified_as": {"net spin moment": "in its own antiferromagnetic order"}, "values": {"magnetic order": "antiferromagnetic", "net spin moment": 0.0, "spin moment of Mn": 4.17}, "volume_above_measured_percent": -1.4}, {"method": "optB88-vdW", "program": "VASP 6.6.1", "qualified_as": {"net spin moment": "in its own antiferromagnetic order"}, "values": {"magnetic order": "antiferromagnetic", "net spin moment": 0.0, "spin moment of Mn": 4.17}, "volume_above_measured_percent": -1.2}, {"method": "PBE+D3", "program": "our DFT code", "qualified_as": {"net spin moment": "in its own antiferromagnetic order"}, "caution": "Some of these results are doubtful; see the notes after them.", "values": {"magnetic order": "antiferromagnetic", "net spin moment": 0.0, "spin moment of Mn": 4.17}, "volume_above_measured_percent": 0.1, "vCPU_hours": 3.2, "longest_run": "Our DFT code, PBE+D3 single point with band energies (76 atoms, 48 k-points, bands at 53 k-points, spin-polarised): 3.0 min on 16 vCPUs (Intel Xeon)"}, {"method": "rev-vdW-DF2", "program": "VASP 6.6.1", "qualified_as": {"net spin moment": "in its own antiferromagnetic order"}, "values": {"magnetic order": "antiferromagnetic", "net spin moment": 0.0, "spin moment of Mn": 4.17}, "volume_above_measured_percent": -0.7}, {"method": "revPBE+D3", "program": "our DFT code", "qualified_as": {"net spin moment": "in its own antiferromagnetic order"}, "caution": "Some of these results are doubtful; see the notes after them.", "values": {"magnetic order": "antiferromagnetic", "net spin moment": 0.0, "spin moment of Mn": 4.2}, "volume_above_measured_percent": 1.2, "vCPU_hours": 3.7, "longest_run": "Our DFT code, revPBE+D3 single point with band energies (76 atoms, 48 k-points, bands at 62 k-points, spin-polarised): 2.7 min on 16 vCPUs (AMD EPYC)"}, {"method": "rVV10", "program": "VASP 6.6.1", "qualified_as": {"net spin moment": "in its own antiferromagnetic order"}, "caution": "Some of these results are doubtful; see the notes after them.", "values": {"magnetic order": "antiferromagnetic", "net spin moment": 0.0, "spin moment of Mn": 4.16}, "volume_above_measured_percent": -0.9}, {"method": "vdW-DF-cx", "program": "VASP 6.6.1", "qualified_as": {"net spin moment": "in its own antiferromagnetic order"}, "values": {"magnetic order": "antiferromagnetic", "net spin moment": 0.0, "spin moment of Mn": 4.17}, "volume_above_measured_percent": -0.5}, {"method": "vdW-DF2", "program": "VASP 6.6.1", "qualified_as": {"net spin moment": "in its own antiferromagnetic order"}, "values": {"magnetic order": "antiferromagnetic", "net spin moment": 0.0, "spin moment of Mn": 4.22}, "volume_above_measured_percent": 4.4}, {"method": "vdW-DF3-opt2", "program": "VASP 6.6.1", "qualified_as": {"net spin moment": "in its own antiferromagnetic order"}, "values": {"magnetic order": "antiferromagnetic", "net spin moment": 0.0, "spin moment of Mn": 4.15}, "volume_above_measured_percent": -2.1}], "meta-GGAs": [{"method": "LAK", "program": "VASP 6.6.1", "qualified_as": {"net spin moment": "in its own antiferromagnetic order"}, "values": {"magnetic order": "antiferromagnetic", "net spin moment": 0.0, "spin moment of Mn": 4.28}, "volume_above_measured_percent": -2.3}, {"method": "MS2", "program": "VASP 6.6.1", "qualified_as": {"net spin moment": "in its own antiferromagnetic order"}, "caution": "Some of these results are doubtful; see the notes after them.", "values": {"magnetic order": "antiferromagnetic", "net spin moment": 0.0, "spin moment of Mn": 4.24}, "volume_above_measured_percent": 0.2}, {"method": "revTPSS", "program": "VASP 6.6.1", "qualified_as": {"net spin moment": "in its own antiferromagnetic order"}, "values": {"magnetic order": "antiferromagnetic", "net spin moment": 0.0, "spin moment of Mn": 4.22}, "volume_above_measured_percent": 3.4}, {"method": "r²SCAN", "program": "our DFT code", "qualified_as": {"net spin moment": "in its own antiferromagnetic order"}, "values": {"magnetic order": "antiferromagnetic", "net spin moment": 0.0, "spin moment of Mn": 4.25}, "volume_above_measured_percent": -0.9, "vCPU_hours": 2.8, "longest_run": "Our DFT code, r²SCAN single point with band energies (38 atoms, 90 k-points, bands at 115 k-points, spin-polarised): 1.9 min on 16 vCPUs (AMD EPYC)"}, {"method": "r²SCAN", "program": "VASP 6.6.1", "qualified_as": {"net spin moment": "in its own antiferromagnetic order"}, "values": {"magnetic order": "antiferromagnetic", "net spin moment": 0.0, "spin moment of Mn": 4.26}, "volume_above_measured_percent": -1.1}, {"method": "r²SCAN+D3", "program": "our DFT code", "qualified_as": {"net spin moment": "in its own antiferromagnetic order"}, "caution": "Some of these results are doubtful; see the notes after them.", "values": {"magnetic order": "antiferromagnetic", "net spin moment": 0.0, "spin moment of Mn": 4.25}, "volume_above_measured_percent": -2.3, "vCPU_hours": 3.2, "longest_run": "Our DFT code, r²SCAN+D3 single point with band energies (38 atoms, 90 k-points, bands at 115 k-points, spin-polarised): 2.9 min on 16 vCPUs (AMD EPYC)"}, {"method": "r²SCAN+D4", "program": "our DFT code", "qualified_as": {"net spin moment": "in its own antiferromagnetic order"}, "values": {"magnetic order": "antiferromagnetic", "net spin moment": 0.0, "spin moment of Mn": 4.24}, "volume_above_measured_percent": -2.6, "vCPU_hours": 4.3, "longest_run": "Our DFT code, r²SCAN+D4 single point (76 atoms, 56 k-points, spin-polarised): 3.2 min on 16 vCPUs (Intel Xeon)"}, {"method": "r²SCAN+rVV10", "program": "our DFT code", "qualified_as": {"net spin moment": "in its own antiferromagnetic order"}, "values": {"magnetic order": "antiferromagnetic", "net spin moment": 0.0, "spin moment of Mn": 4.24}, "volume_above_measured_percent": -3.7, "vCPU_hours": 3.7, "longest_run": "Our DFT code, r²SCAN+rVV10 single point with band energies (76 atoms, 56 k-points, bands at 90 k-points, spin-polarised): 2.6 min on 16 vCPUs (AMD EPYC)"}, {"method": "SCAN", "program": "VASP 6.6.1", "qualified_as": {"net spin moment": "in its own antiferromagnetic order"}, "values": {"magnetic order": "antiferromagnetic", "net spin moment": 0.0, "spin moment of Mn": 4.24}, "volume_above_measured_percent": -2.5}], "functionals with a Hubbard U": [{"method": "PBE+U", "program": "our DFT code", "qualified_as": {"net spin moment": "in its own antiferromagnetic order"}, "values": {"magnetic order": "antiferromagnetic", "net spin moment": 0.0, "spin moment of Mn": 4.3}, "volume_above_measured_percent": 6.0, "vCPU_hours": 2.6, "longest_run": "Our DFT code, PBE+U single point with band energies (38 atoms, 90 k-points, bands at 93 k-points, spin-polarised): 1.7 min on 16 vCPUs (AMD EPYC)"}, {"method": "r²SCAN+U", "program": "our DFT code", "qualified_as": {"net spin moment": "in its own antiferromagnetic order"}, "caution": "Some of these results are doubtful; see the notes after them.", "values": {"magnetic order": "antiferromagnetic", "net spin moment": 0.0, "spin moment of Mn": 4.29}, "volume_above_measured_percent": -0.7, "vCPU_hours": 2.9, "longest_run": "Our DFT code, r²SCAN+U single point with band energies (38 atoms, 90 k-points, bands at 114 k-points, spin-polarised): 2.2 min on 16 vCPUs (AMD EPYC)"}, {"method": "PBEsol with its own U and V", "program": "our DFT code", "structure_from": "r²SCAN+U", "calculation": "linear response for U and V", "magnetic_order_of_its_ground_state": "antiferromagnetic", "values": {"spin moment of Mn": 4.28}, "vCPU_hours": 13, "longest_run": "Our DFT code, PBEsol+U+V self-consistent Hubbard parameters by DFPT with ground states and bands (38 atoms, 4 k-points, 4-point q-mesh, spin-polarised): 24 min on 32 vCPUs (Intel Xeon)"}, {"method": "r²SCAN with its own U and V", "program": "our DFT code", "structure_from": "r²SCAN+U", "calculation": "linear response for U and V in r²SCAN", "magnetic_order_of_its_ground_state": "antiferromagnetic", "values": {"spin moment of Mn": 4.33}, "vCPU_hours": 64, "longest_run": "Our DFT code, r²SCAN+U+V self-consistent Hubbard parameters by finite-difference linear response in the cell and a supercell, with ground states and bands (304 atoms, 1 k-point, spin-polarised): 64 min on 60 vCPUs (AMD EPYC)"}], "hybrid functionals": [{"method": "B3LYP", "program": "our DFT code", "qualified_as": {"net spin moment": "in its own antiferromagnetic order"}, "values": {"magnetic order": "antiferromagnetic", "net spin moment": 0.0, "spin moment of Mn": 4.3}, "volume_above_measured_percent": 4.9, "vCPU_hours": 9.4, "longest_run": "Our DFT code, B3LYP single point (38 atoms, 12 k-points, spin-polarised): 5.6 min on 16 vCPUs (AMD EPYC)"}, {"method": "HSE06", "program": "our DFT code", "qualified_as": {"net spin moment": "in its own antiferromagnetic order"}, "values": {"magnetic order": "antiferromagnetic", "net spin moment": 0.0, "spin moment of Mn": 4.3}, "volume_above_measured_percent": 2.5, "vCPU_hours": 9.0, "longest_run": "Our DFT code, HSE06 single point (38 atoms, 12 k-points, spin-polarised): 5.6 min on 16 vCPUs (Intel Xeon)"}, {"method": "HSE06+D3", "program": "our DFT code", "qualified_as": {"net spin moment": "in its own antiferromagnetic order"}, "caution": "Some of these results are doubtful; see the notes after them.", "values": {"magnetic order": "antiferromagnetic", "net spin moment": 0.0, "spin moment of Mn": 4.28}, "volume_above_measured_percent": -2.5, "vCPU_hours": 13, "longest_run": "Our DFT code, HSE06+D3 single point (76 atoms, 6 k-points, spin-polarised): 7.0 min on 32 vCPUs (AMD EPYC)"}, {"method": "HSEsol", "program": "our DFT code", "qualified_as": {"net spin moment": "in its own antiferromagnetic order"}, "values": {"magnetic order": "antiferromagnetic", "net spin moment": 0.0, "spin moment of Mn": 4.25}, "volume_above_measured_percent": -2.1, "vCPU_hours": 30, "longest_run": "Our DFT code, HSEsol relaxation (38 atoms, 12 k-points, spin-polarised, 10 steps): 38 min on 16 vCPUs (Intel Xeon)"}, {"method": "PBE0", "program": "our DFT code", "qualified_as": {"net spin moment": "in its own antiferromagnetic order"}, "values": {"magnetic order": "antiferromagnetic", "net spin moment": 0.0, "spin moment of Mn": 4.3}, "volume_above_measured_percent": 2.3, "vCPU_hours": 9.7, "longest_run": "Our DFT code, PBE0 single point (38 atoms, 12 k-points, spin-polarised): 6.1 min on 16 vCPUs (AMD EPYC)"}, {"method": "r²SCAN0", "program": "our DFT code", "qualified_as": {"net spin moment": "in its own antiferromagnetic order"}, "values": {"magnetic order": "antiferromagnetic", "net spin moment": 0.0, "spin moment of Mn": 4.32}, "volume_above_measured_percent": -1.8, "vCPU_hours": 9.9, "longest_run": "Our DFT code, r²SCAN0 single point (38 atoms, 12 k-points, spin-polarised): 6.9 min on 16 vCPUs (AMD EPYC)"}, {"method": "r²SCANh", "program": "our DFT code", "qualified_as": {"net spin moment": "in its own antiferromagnetic order"}, "values": {"magnetic order": "antiferromagnetic", "net spin moment": 0.0, "spin moment of Mn": 4.28}, "volume_above_measured_percent": -1.3, "vCPU_hours": 7.8, "longest_run": "Our DFT code, r²SCANh single point (38 atoms, 12 k-points, spin-polarised): 4.7 min on 16 vCPUs (AMD EPYC)"}]}, "without_a_value": [{"methods": ["r²SCAN in ABINIT"], "why": "It gave no result. Our own script stopped ABINIT's run of band energies, because its log had been silent for 30 minutes. But ABINIT logs only the first k-point of such a run, so it was probably still working. That is listed as an error, though the stop was ours."}, {"methods": ["r²SCAN-L in VASP"], "why": "Our set-up doesn't run it."}, {"methods": ["OFR2 in VASP"], "why": "Our set-up doesn't run it."}], "notes_on_the_results": {"notes_on_several_methods": [{"methods": ["BLYP", "PBE in our DFT code", "PBEsol in our DFT code", "revPBE", "RPBE", "rVV10", "MS2", "r²SCAN in our DFT code", "r²SCAN+D3", "r²SCAN+U"], "note": "The order that is lowest in the list has no final run to set against this one, so the pattern of the opposed spins is in doubt."}, {"methods": ["PBE+D3", "revPBE+D3", "r²SCAN+D3", "HSE06+D3"], "note": "D3's coefficients change steeply with this crystal's size, which may have given it a false cell, energy, modulus or magnetic order."}]}}